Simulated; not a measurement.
{"material": "amorphous B₅₇H₂₂Si₂₁ at 2.141 g/cm³", "family": "covalent amorphous films", "design": {"base": "B", "second": "Si", "second_percent": 21, "third": "H", "third_percent": 22, "fourth": null, "fourth_percent": 0, "packing": 97}, "nominal_atomic_percent": {"B": 57.0, "H": 22.0, "Si": 21.0}, "method": "One cell of this glass, which learned potentials quenched from the melt and DFT then relaxed. One cell's values scatter about the glass's. Springs hindered gas molecules from forming while it was hot, and where there is Si they also hinder any O from bonding to C or H. The density is an input. So fast a quench leaves far more dangling bonds than a real film has, and the composition may really crystallise or unmix. VASP then calculated the cells in r²SCAN+rVV10 at one k-point, without spin. A cell counts as relaxed if no force is over 0.15 eV/Å. A learned potential proposes how the ions follow a strain or a field, and directions in which it slides are pinned. That can leave one cell's modulus a fifth too high. The moduli are Voigt's averages, an upper bound. Neighbours are counted within 0.4 Å of the sum of their covalent radii but not across four-membered rings, and their means are over the atoms other than hydrogen. The mean bond length averages each kind of bond's median, and leaves out bonds to hydrogen. The formation energy is from the elements' crystals and molecules, whose runs had their own cutoff and k-meshes, with no correction. The electrons' responses are plain r²SCAN's. The spectrum is of independent electrons on a finer mesh, with the empty bands raised by HSE06's shift. The index is at 633 nm, from ε∞ in a finite field, with that spectrum's dispersion. A defect's absorption can pull a cell's index below √ε∞.", "check_against_measurements": {"summary": "Against measurements on deposited films, at their measured densities, this method's mean error, and its root-mean-square error in a change, were: Young's modulus 15% high and 31% (9 cases, and 4 with no value); index 31% high and 76% (10 cases, and 7 with no value); dielectric constant κ 4% low and 23% (13 cases, and 1 with no value). Over amorphous materials of all sorts, they were 1% high and 2% for 50 bond lengths, and 1% high and 13% for 53 coordination numbers. The index did no better than predicting no change. No formation energy or thermal conductivity was compared.", "properties": {"Young's modulus": {"bar": "missed, with an error in a change of 31%, against a bar of 22% and 143% for predicting no change", "least_change_taken_as_resolved": "37%"}, "dielectric constant κ": {"bar": "missed, with an error in a change of 23%, against a bar of 15% and 40% for predicting no change", "least_change_taken_as_resolved": "27%"}, "mean bond length": {"bar": "missed, with an error in a change of 2.7% among films, against a bar of 2% and 22% for predicting no change", "least_change_taken_as_resolved": "4%"}, "mean coordination number": {"bar": "missed, with an error in a change of 13% (15% among films), against a bar of 10% and 69% for predicting no change", "least_change_taken_as_resolved": "17%"}}, "failed": {"refractive index": "an error in a change of 76%, against a bar of 3.5% and 18% for predicting no change"}}, "atoms_in_the_cell": {"B": 68, "H": 26, "Si": 25}, "density_g_per_cm3": 2.141, "youngs_modulus_gpa": 159.664, "mean_coordination": 5.419, "mean_bond_length_angstrom": 1.886, "formation_energy_ev_per_atom": 0.154, "pressure_gpa": 2.132, "static_dielectric_constant": 15.482, "refractive_index": 3.508, "bulk_modulus_gpa": 95.951, "shear_modulus_gpa": 65.294, "electronic_dielectric_constant": 11.917, "hse06_gap_between_levels_at_gamma_ev": 0.917, "failures": [], "structure_from_the_learned_potential": {"cubic_cell_side_angstrom": 10.431, "positions_angstrom": {"B": [[5.995, 4.291, 2.642], [0.026, 2.594, 5.178], [2.076, 9.067, 2.442], [3.023, 2.781, 3.669], [9.376, 6.95, 0.1], [7.412, 3.718, 4.994], [3.354, 8.202, 1.792], [7.361, 5.913, 8.545], [8.165, 1.059, 3.877], [7.007, 2.065, 4.673], [5.858, 2.591, 2.554], [3.812, 9.894, 2.066], [2.402, 0.905, 5.854], [3.85, 1.955, 6.244], [9.203, 9.202, 8.64], [7.474, 6.68, 6.849], [9.118, 5.602, 7.988], [8.324, 9.391, 7.183], [1.236, 8.668, 9.999], [1.649, 0.982, 0.776], [4.273, 3.057, 4.88], [3.687, 1.393, 4.594], [10.287, 7.929, 9.394], [4.491, 0.114, 0.276], [0.882, 4.146, 5.248], [8.873, 2.703, 4.365], [9.782, 8.392, 7.031], [8.607, 5.686, 9.678], [4.786, 4.774, 7.054], [0.876, 1.62, 6.477], [9.005, 3.563, 2.571], [3.639, 3.73, 6.353], [6.774, 5.021, 3.983], [3.318, 0.945, 1.181], [2.328, 2.615, 7.133], [7.418, 8.857, 8.784], [0.638, 3.259, 6.729], [1.827, 8.058, 1.04], [9.267, 6.695, 6.545], [2.92, 0.616, 9.858], [8.348, 8.085, 6.014], [10.429, 6.92, 7.794], [4.443, 8.841, 0.635], [8.466, 2.3, 1.355], [2.025, 4.295, 6.543], [2.714, 4.213, 4.784], [7.723, 4.862, 2.522], [8.694, 8.488, 10.154], [1.242, 10.388, 9.918], [6.573, 1.065, 3.142], [2.972, 8.111, 10.066], [3.984, 9.473, 9.485], [8.554, 4.541, 4.003], [7.535, 7.149, 9.832], [2.072, 1.324, 3.786], [2.144, 0.347, 2.335], [8.05, 0.783, 2.15], [2.338, 9.501, 8.955], [6.948, 8.4, 6.978], [1.385, 3.23, 3.846], [6.849, 1.752, 1.473], [7.15, 3.49, 1.538], [9.282, 1.815, 2.792], [0.846, 0.985, 4.937], [10.234, 6.151, 9.288], [6.493, 7.338, 8.221], [0.994, 9.725, 1.168], [5.815, 3.427, 4.192]], "H": [[6.945, 3.942, 0.46], [0.735, 5.483, 9.618], [3.252, 5.328, 1.913], [8.484, 4.677, 10.269], [7.443, 3.893, 6.206], [3.175, 7.023, 9.594], [2.033, 5.272, 7.2], [6.81, 6.952, 0.382], [8.288, 0.07, 6.759], [7.983, 5.813, 1.87], [4.747, 9.368, 8.584], [0.178, 0.909, 7.349], [6.735, 9.713, 9.244], [1.591, 8.625, 3.503], [3.736, 7.342, 2.537], [10.39, 1.452, 2.707], [0.287, 8.957, 6.511], [0.203, 0.012, 4.726], [1.113, 6.738, 7.434], [1.554, 6.816, 1.152], [2.987, 5.273, 4.305], [4.675, 1.458, 6.956], [10.251, 9.741, 1.647], [6.638, 1.535, 5.679], [8.504, 0.153, 4.566], [6.006, 8.969, 6.385]], "Si": [[9.998, 5.6, 4.998], [6.288, 5.369, 5.964], [0.125, 7.338, 3.685], [0.509, 4.083, 2.15], [4.541, 3.559, 10.035], [3.987, 2.629, 1.923], [10.077, 0.508, 8.933], [6.436, 7.129, 3.596], [8.474, 8.237, 3.874], [6.129, 4.321, 8.461], [0.064, 6.372, 1.671], [4.602, 6.687, 7.517], [2.544, 9.587, 6.935], [4.633, 5.128, 1.388], [9.286, 2.408, 9.938], [2.725, 2.477, 9.079], [5.858, 1.514, 10.231], [1.061, 2.848, 0.261], [8.592, 9.396, 1.633], [4.921, 0.032, 3.683], [5.512, 7.32, 1.341], [9.452, 3.632, 7.836], [5.053, 8.491, 4.939], [3.19, 7.661, 5.961], [7.422, 2.388, 8.384]]}}, "structure_relaxed_by_dft": {"cubic_cell_side_angstrom": 10.431, "positions_angstrom": {"B": [[6.012, 4.292, 2.653], [0.058, 2.611, 5.176], [2.081, 9.048, 2.435], [2.988, 2.774, 3.678], [9.337, 6.955, 0.063], [7.439, 3.707, 4.994], [3.354, 8.176, 1.848], [7.308, 5.9, 8.603], [8.194, 1.088, 3.878], [7.007, 2.053, 4.684], [5.851, 2.593, 2.548], [3.801, 9.873, 2.052], [2.413, 0.918, 5.916], [3.858, 1.954, 6.253], [9.189, 9.225, 8.626], [7.534, 6.643, 6.897], [9.067, 5.622, 7.925], [8.327, 9.418, 7.17], [1.235, 8.639, 9.972], [1.603, 0.962, 0.794], [4.267, 3.037, 4.884], [3.67, 1.403, 4.623], [10.274, 7.934, 9.356], [4.458, 0.074, 0.268], [0.89, 4.17, 5.264], [8.915, 2.728, 4.372], [9.782, 8.424, 7.032], [8.6, 5.659, 9.649], [4.78, 4.771, 7.066], [0.861, 1.623, 6.467], [9.038, 3.616, 2.554], [3.643, 3.728, 6.358], [6.793, 5.024, 3.998], [3.303, 0.914, 1.174], [2.337, 2.613, 7.145], [7.401, 8.875, 8.767], [0.647, 3.268, 6.74], [1.859, 7.971, 0.997], [9.294, 6.742, 6.521], [2.911, 0.582, 9.854], [8.348, 8.104, 6.007], [0.015, 6.951, 7.774], [4.418, 8.786, 0.6], [8.49, 2.35, 1.36], [2.033, 4.297, 6.569], [2.738, 4.225, 4.829], [7.729, 4.89, 2.536], [8.679, 8.507, 10.121], [1.242, 10.37, 9.916], [6.602, 1.081, 3.139], [2.939, 8.088, 9.922], [3.994, 9.43, 9.456], [8.584, 4.572, 4.004], [7.541, 7.126, 9.867], [2.026, 1.315, 3.791], [2.074, 0.339, 2.328], [8.088, 0.818, 2.143], [2.343, 9.492, 8.933], [6.957, 8.389, 7.028], [1.404, 3.351, 3.841], [6.874, 1.781, 1.476], [7.164, 3.533, 1.536], [9.302, 1.862, 2.788], [0.851, 0.946, 4.955], [10.215, 6.169, 9.239], [6.485, 7.322, 8.236], [1.0, 9.723, 1.142], [5.824, 3.408, 4.193]], "H": [[6.918, 3.98, 0.457], [0.709, 5.485, 9.58], [3.2, 5.257, 1.956], [8.547, 4.658, 10.276], [7.44, 3.882, 6.219], [3.163, 6.992, 9.417], [2.036, 5.264, 7.246], [6.806, 6.969, 0.408], [8.276, 0.084, 6.714], [7.965, 5.869, 1.903], [4.785, 9.312, 8.572], [0.162, 0.93, 7.348], [6.707, 9.72, 9.233], [1.496, 8.645, 3.527], [3.782, 7.325, 2.615], [10.416, 1.515, 2.693], [0.292, 8.977, 6.515], [0.196, 10.39, 4.818], [1.134, 6.795, 7.412], [1.662, 6.716, 1.138], [3.04, 5.287, 4.358], [4.699, 1.444, 6.945], [10.259, 9.656, 1.646], [6.646, 1.523, 5.696], [8.532, 0.162, 4.558], [6.007, 8.973, 6.429]], "Si": [[10.049, 5.651, 4.99], [6.331, 5.344, 5.993], [0.118, 7.383, 3.604], [0.53, 4.142, 2.114], [4.523, 3.503, 10.002], [3.978, 2.554, 1.962], [10.076, 0.505, 8.966], [6.454, 7.14, 3.611], [8.456, 8.295, 3.881], [6.132, 4.278, 8.497], [0.077, 6.398, 1.602], [4.581, 6.679, 7.547], [2.595, 9.612, 6.958], [4.579, 5.054, 1.413], [9.286, 2.442, 9.938], [2.694, 2.453, 9.087], [5.822, 1.471, 10.275], [1.058, 2.834, 0.269], [8.586, 9.428, 1.595], [4.902, 0.06, 3.66], [5.375, 7.282, 1.409], [9.412, 3.628, 7.785], [5.032, 8.522, 4.945], [3.178, 7.657, 5.977], [7.441, 2.365, 8.366]]}}, "run_times": ["melt and quenches on learned NEPs in LAMMPS, and an anneal on PET-MAD-S 1.6, 6 runs (116 to 119 atoms): 8,406 to 9,159 s each on 4 vCPUs (AMD EPYC).", "r²SCAN+rVV10 relaxation in VASP, 6 runs (116 to 119 atoms): 354 to 825 s each on 16 vCPUs (AMD EPYC, Intel Xeon).", "r²SCAN response to a field in VASP, 4 runs (116 to 119 atoms): 344 to 1,179 s each on 16 vCPUs (AMD EPYC, Intel Xeon).", "r²SCAN+rVV10 force constants in VASP, 3 runs (116 to 119 atoms): 550 to 844 s each on 16 vCPUs (AMD EPYC).", "r²SCAN+rVV10 elastic constants in VASP, 6 runs (116 to 119 atoms): 411 to 4,276 s each on 16 vCPUs (AMD EPYC, Intel Xeon).", "HSE06 levels in VASP, 4 runs (116 to 119 atoms): 54 to 63 s each on 16 vCPUs (AMD EPYC).", "r²SCAN optical spectrum in VASP, 4 runs (116 to 119 atoms): 170 to 304 s each on 16 vCPUs (AMD EPYC, Intel Xeon).", "r²SCAN+rVV10 force constants in VASP, with no result: 459 s on 16 vCPUs (AMD EPYC)."]}